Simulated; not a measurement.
{"formula": "Yb(O2)F2", "space_group": "C2/m", "property": "electric field gradients and quadrupole couplings", "method": {"name": "r²SCAN+rVV10", "program": "dft", "known_error": "In our tests on 74 crystals, none a known magnet or with a U, 83 quadrupole couplings lay typically 10% from the measured ones, but small ones can be far off, and in four salts with nearly degenerate d orbitals Fe's Mössbauer splittings were mostly 1.6 to 3 times too large."}, "notes": ["The gradients are for atoms at rest. Vzz is the tensor's principal value of largest size. A coupling is the size of eQVzz/h, for the isotope's tabulated quadrupole moment Q (Stone, IAEA, INDC(NDS)-0833, 2021).", "Spin–orbit coupling is left out, which can move the gradients at and beside Yb. In our tests it moved some heavy elements' by next to nothing, and Bi's in Bi₂Se₃ by over half.", "The gradients are those of the magnetic state, whose order, uneven filling of the orbitals or slight distortion can give a site a gradient or an asymmetry that the structure's symmetry forbids. Where it makes a site's atoms differ, the largest is given. An NQR line leaves out the hyperfine field of that order, which would split it.", "The remaining notes are on the crystal's structure and ground state.", "r²SCAN binds trivalent Yb too weakly, by about 0.6 eV for each Yb atom beyond its usual error, and divalent YbCl₂ by 0.4, in our tests against measurement. It also puts Yb's filled 4f levels too high, which narrows the gap of a compound of divalent Yb or closes it.", "Beside the open 4f shell of trivalent Ce, Eu or Yb, the gap in r²SCAN+rVV10 usually opens at the 4f levels, and was 4 to 8 times too narrow in our tests on five oxides.", "r²SCAN+rVV10 can choose the wrong magnetic order, or give one to a crystal that really has none."], "caution": "Some of these results are doubtful; see the notes after them.", "structure": {"cell": {"a": 6.53, "b": 3.879, "c": 7.106, "beta": 136.81}, "sites": [["Yb", "2a", 0, 0, 0], ["O", "4i", 0.3828, 0, 0.476], ["F", "4i", 0.2393, 0, 0.8804]], "relaxed_in": "r²SCAN+rVV10", "starting_structure": "a calculated one from the Alexandria database"}, "values": {"sites": {"Yb": {"Vzz_1e21_V_per_m2": null}, "O": {"Vzz_1e21_V_per_m2": 20.7, "asymmetry": 0.81, "Vzz_axis": "towards a neighbouring O", "isotope": "17O", "quadrupole_coupling_size_MHz": 12.8, "highest_NQR_line_MHz": 3.49}, "F": {"Vzz_1e21_V_per_m2": -3.29, "asymmetry": 0.04}}}, "ground_state": {"method": "r²SCAN+rVV10", "program": "dft", "energy_above_hull_meV_per_atom": 175, "magnetic_order": "antiferromagnetic", "kind_of_order_is_decided_in_this_method": false}, "notes_on_the_results": {"notes": ["In 10²¹ V/m², Vzz comes out as +13.2 (asymmetry 0.22) at Yb. That isn't given as a value, since the f shell may be partly filled, and this calculation can't be relied on for which of its orbitals are filled.", "By Löwdin's projections, O's p orbital along the axis of Vzz holds 1.11 electrons, and the two across it 1.62 each on average. These counts move charge from anions to cations, so they compare only between sites with like neighbours, and to about 0.03 electron. In our tests such counts followed large changes of a gradient, but not always those of about 10%.", "Where the asymmetry is near 1, Vzz's sign and axis say little.", "The remaining notes are on the crystal's structure and ground state.", "The crystal's relaxation moved far from the starting structure.", "The crystal's strongest bonds, judged by their lengths, formed layers before its relaxation, and now form a three-dimensional network.", "The magnetic order is undecided, since the states that were compared may fill their orbitals differently."]}, "run_times": {"this_property": ["r²SCAN+rVV10 single point with electric field gradients (10 atoms, 300 k-points, spin-polarised): 23 s on 16 vCPUs (AMD EPYC).", "r²SCAN+rVV10 single point (10 atoms, 300 k-points, spin-polarised): 16 s on 16 vCPUs (AMD EPYC).", "Together these used 10 vCPU-minutes."]}}